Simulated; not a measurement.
{"formula": "BaDy2PdO5", "space_group": "P4/mbm", "property": "point defect", "of": {"defect": "Zr on Dy's site"}, "method": {"name": "r²SCAN supercell at one k-point, searched from several starting structures in PBEsol, corrected for its size, and set against HSE06's band edges", "program": "VASP 6.6.1, with our DFT code for the band edges and the permittivity, and pydefect 0.10.1 for the correction"}, "notes": ["Only the nearest neighbours are listed, so longer bonds may be left out.", "The remaining notes are on the crystal's structure and ground state.", "Dy is calculated as trivalent, with its 4f electrons held in the core, so their moment and levels are left out. Its PAW file is pslibrary's, regenerated with an added f projector that was set by agreement with VASP.", "The gap in r²SCAN is usually too narrow, but the 4f levels that are left out, above all Pr's and Tb's, can really lie inside a wide gap, and make the real one narrower still."], "caution": "Some of these results are doubtful; see the notes after them.", "structure": {"cell": {"a": 6.512, "c": 5.855}, "sites": [["Ba", "2a", 0, 0, 0], ["Dy", "4h", 0.1731, 0.6731, 0.5], ["Pd", "2d", 0, 0.5, 0], ["O", "2b", 0, 0, 0.5], ["O", "8k", 0.3591, 0.8591, 0.259]], "relaxed_in": "r²SCAN", "starting_structure": "a measured one from the Crystallography Open Database"}, "values": {"stable_charges": null, "transition_levels": null, "formation_energy_with_fermi_level_at_valence_band_top_eV": null, "formation_energy_with_fermi_level_in_mid_gap_eV": null}, "ground_state": {"method": "r²SCAN", "program": "our DFT code", "energy_above_hull_meV_per_atom": 0, "magnetic_order_without_4f_moments": "none"}, "notes_on_the_results": {"notes": ["Charges from +1 to −3 were calculated, in a supercell of 72 atoms whose images lie 10.9 Å apart. There, at one mean-value k-point, away from Γ, VASP relaxed 18 defect structures with PBEsol, and then, with r²SCAN, the best at each charge that the defect held. A relaxation stops, often at its first step in the second functional, once it is predicted to gain under 4 meV more in the first or 8 meV in the second, and that gain is counted. One that runs out of steps may have up to 50 meV left. The size correction (after Kumagai and Oba) uses a static permittivity of 23.", "The band edges are HSE06's, by our DFT code, 3.9 eV apart. Aligned by the mean electrostatic potential, HSE06's valence-band top lies 0.80 eV below r²SCAN's, and its conduction-band bottom 0.60 eV above r²SCAN's, whose gap is 2.49 eV with the supercell's settings. The 4f electrons of Dy are held in the core, so any band edge, level or trapping that they would bring is left out. Unless it is said below, a deep level stays put while those edges move, so its depth changes by that edge's shift.", "The defect's levels aren't settled, since at a charge of −1 and −2 a run didn't finish or didn't settle.", "The study goes on without counting those runs of the defect, so none of the numbers below is settled. That leaves no calculated state at a charge of −1 and −2, though one there may be stable. It may lie far lower, so any formation energy below may be far too high, and any charge beyond those that were calculated is a guess. As the Fermi level rises through the gap, the defect's charge goes from +1 to 0. (+1/0) lies 2.82 eV above the valence-band top and 1.07 eV below the conduction-band bottom. A missing state could only deepen the donor level.", "At a charge of +1, it has 8 O at 2.11 to 2.39 Å, where Dy had 8 O at 2.22 to 2.49 Å. At a charge of 0, with one unpaired electron and 63% of the atoms' spin on one Pd, it has 8 O at 2.02 to 2.40 Å, where Dy had 8 O at 2.22 to 2.49 Å.", "Formation energy, not settled: 1.72 eV with the Fermi level in mid-gap (−0.23 eV at the valence-band top and 2.59 eV at the conduction-band bottom), under the conditions of growth that favour the defect most, with chemical potentials, counted from the elements at 0 K, of −9.40 eV for Zr and −7.94 eV for Dy, in equilibrium with elemental Pd, solid Dy₂O₃ from the Materials Project, solid BaZrO₃ from the Materials Project and solid Dy₂Pd₂O₅ (structure by analogy). Where the energy is below zero, the defect would form until it had moved the Fermi level.", "At a charge of 0 the defect can capture a hole from the valence-band top, which frees 2.82 eV. Its luminescence isn't settled, since its levels aren't, so these numbers are only for information. The atoms then move, by 1.9 amu^½ Å in mass-weighted distance, and give 0.94 eV to phonons, so the emission peaks at 1.88 eV. Of that relaxation, 0.27 eV is the correction for the cell's size, mostly for the ions' polarisation beyond it. The motion and its forces are only those within the cell. By the forces that set off that motion, the phonons' mean energy is 68 meV, and so the Huang–Rhys factor is 14. That makes the band 0.59 eV wide at half its height in the cold, and 0.64 eV at 300 K. The two states' parabolas cross 0.95 eV up, which is the classical barrier to capture without light. Any error in HSE06's gap passes into these energies.", "At a charge of −1, −2 and −3 at least one starting structure didn't settle, or rearranged the whole cell, and is left out. Where Zr has a partly filled d or f shell, its levels are less sure, since r²SCAN misplaces such a shell."], "on_the_method": {"known_error": "Twenty donors' levels were 0.15 eV from measured ones on average, but the seven deeper than 0.1 eV were 0.4 off and the worst 1.4; formation energies were 0.5 eV off for Schottky and Frenkel pairs, nearly all in halides, and a like calculation of neutral oxygen vacancies was 0.8 eV off."}}, "run_times": {"this_property": ["Our DFT code, r²SCAN single point (18 atoms, 36 k-points): 13 s on 4 vCPUs (Intel Xeon).", "Our DFT code, HSE06 single point with band energies (18 atoms, 36 k-points, bands at 6 k-points): 2.6 min on 16 vCPUs (Intel Xeon).", "Our DFT code, r²SCAN single point with band energies (18 atoms, 5×5×5 k-mesh, bands at 4 k-points): 21 s on 4 vCPUs (Intel Xeon).", "Our DFT code, r²SCAN DFPT Γ-point phonons, permittivity and Born charges with their ground state (18 atoms, 54 k-points, 96-point k-mesh for the field's response in a reduced basis): 4.4 min on 16 vCPUs (AMD EPYC).", "pydefect, finite-size charge corrections, 10 runs: 2 to 3 s each on 4 vCPUs (AMD EPYC), summing to 24 s.", "Its runs, timed or not, include those on the perfect crystal, and any on an element, but not those behind its hull of competing phases."]}}